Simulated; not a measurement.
{"formula": "Ca3Mg2Zn", "space_group": "P4/mmm", "property": "electric field gradients and quadrupole couplings", "method": {"name": "r²SCAN", "program": "dft", "known_error": "In our tests on 74 crystals, 83 quadrupole couplings of various elements lay typically 10% from the measured ones, and within 25% four times in five, though small ones can be far off."}, "notes": ["The gradients are for atoms at rest. Vzz is the tensor's principal value of largest size. A coupling is the size of eQVzz/h, for the isotope's tabulated quadrupole moment Q (Stone, IAEA, INDC(NDS)-0833, 2021). A site's number counts its element's sites in the structure's order."], "caution": "Some of these results are doubtful; see the notes after them.", "values": {"sites": {"Ca1": {"Vzz_1e21_V_per_m2": -0.23, "asymmetry": 0.0, "isotope": "43Ca", "quadrupole_coupling_size_MHz": 0.225, "highest_NQR_line_MHz": 0.048}, "Ca2": {"Vzz_1e21_V_per_m2": 0.17, "asymmetry": 0.0, "isotope": "43Ca", "quadrupole_coupling_size_MHz": 0.17, "highest_NQR_line_MHz": 0.036}, "Mg": {"Vzz_1e21_V_per_m2": -0.13, "asymmetry": 0.0, "isotope": "25Mg", "quadrupole_coupling_size_MHz": 0.607, "highest_NQR_line_MHz": 0.182}, "Zn": {"Vzz_1e21_V_per_m2": -0.07, "asymmetry": 0.0, "Vzz_axis": "along c", "isotope": "67Zn", "quadrupole_coupling_size_MHz": 0.2, "highest_NQR_line_MHz": 0.06}}}, "structure": {"cell": {"a": 3.764, "c": 12.228}, "sites": [["Ca", "1a", 0, 0, 0], ["Ca", "2g", 0, 0, 0.3563], ["Mg", "2h", 0.5, 0.5, 0.1767], ["Zn", "1d", 0.5, 0.5, 0.5]], "relaxed_in": "r²SCAN", "starting_structure": "a calculated one from the Alexandria database"}, "ground_state": {"method": "r²SCAN", "program": "dft", "energy_above_hull_meV_per_atom": 24, "magnetic_order": "none"}, "notes_on_the_results": {"notes": ["At Zn, a coarser mesh of k-points changes the gradient by 42%.", "At Ca1, Ca2 and Mg, a coarser mesh of k-points may change the gradient by up to a quarter, or by 0.04 × 10²¹ V/m² where it is small."]}, "run_times": {"this_property": ["r²SCAN single point with electric field gradients (6 atoms, 2,312 k-points): 9 s on 16 vCPUs (AMD EPYC).", "r²SCAN single point with electric field gradients (6 atoms, 1,152 k-points): 18 s on 4 vCPUs (AMD EPYC).", "Together these used 3.6 vCPU-minutes."]}}